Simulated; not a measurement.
{"material": "amorphous Zr₅₅Hf₄₅ oxide", "family": "amorphous high-κ oxides", "design": {"base": "Zr", "second": "Hf", "second_percent": 45, "third": null, "third_percent": 0, "fourth": null, "fourth_percent": 0, "nitrogen": 0}, "nominal_atomic_percent": {"Hf": 15.0, "O": 66.67, "Zr": 18.33}, "method": "One cell of this glass, which learned potentials quenched from the melt and DFT then relaxed. One cell's values scatter about the glass's. Springs kept the hot anions from pairing. So fast a quench leaves more disorder than a real glass has, and the composition may really crystallise or unmix. VASP then calculated the cells in r²SCAN+rVV10 at one k-point, without spin. A cell counts as relaxed if no force is over 0.15 eV/Å. A learned potential proposes how the ions follow a strain or a field, and directions in which it slides are pinned. That can leave one cell's modulus a fifth too high. The moduli are Voigt's averages, an upper bound. Neighbours are counted within 1.32 times the cation's usual distance to its three nearest anions, and their means are over the cations. The mean bond length averages each kind of bond's median. The formation energy is from the elements' crystals and molecules, whose runs had their own cutoff and k-meshes, with no correction. The electrons' responses are plain r²SCAN's. The spectrum is of independent electrons on a finer mesh, with the empty bands raised by HSE06's shift. Tauc's line is fitted where α is 30,000 to 200,000 per cm, and no gap is given where it ends well below the cells' lowest transitions. The index is at 633 nm, from ε∞ in a finite field, with that spectrum's dispersion.", "check_against_measurements": {"summary": "Against measurements on dense films and bulk glasses of oxides and oxynitrides, this method's mean error, and its root-mean-square error in a change, were: density 1% low and 5% (45 cases); Young's modulus 18% low and 21% (29 cases); index 1% high and 3% (34 cases); dielectric constant κ 3% low and 37% (76 cases); Tauc gap 13% low and 23% (31 cases, and 1 with no value). Over amorphous materials of all sorts, they were 1% high and 2% for 50 bond lengths, and 1% high and 13% for 53 coordination numbers. No formation energy or thermal conductivity was compared.", "properties": {"density": {"bar": "met", "least_change_taken_as_resolved": "12%"}, "Young's modulus": {"bar": "missed, with an error in a change of 21% (23% among films), against a bar of 11% and 64% for predicting no change", "least_change_taken_as_resolved": "26%"}, "refractive index": {"bar": "missed, with an error in a change of 4.1% among films, against a bar of 3.5% and 19% for predicting no change", "least_change_taken_as_resolved": "7%"}, "dielectric constant κ": {"bar": "missed, with an error in a change of 37% (45% among films), against a bar of 15% and 90% for predicting no change", "least_change_taken_as_resolved": "57%"}, "Tauc gap": {"bar": "missed, with an error in a change of 23%, against a bar of 9% and 39% for predicting no change", "least_change_taken_as_resolved": "26%"}, "mean bond length": {"bar": "missed, with an error in a change of 2.7% among films, against a bar of 2% and 22% for predicting no change", "least_change_taken_as_resolved": "4%"}, "mean coordination number": {"bar": "missed, with an error in a change of 13% (15% among films), against a bar of 10% and 69% for predicting no change", "least_change_taken_as_resolved": "17%"}}}, "known_limit": "In the comparison with measurements, five of nine films with much La or Zr had a calculated κ of 1.6 to 1.8 times the measured one, though two of LaLuO₃ had a third too little. So a rise in κ that comes from adding either may not be real.", "atoms_in_the_cell": {"Hf": 15, "O": 66, "Zr": 18}, "density_g_per_cm3": 6.935, "youngs_modulus_gpa": 127.687, "mean_coordination": 6.333, "mean_bond_length_angstrom": 2.121, "formation_energy_ev_per_atom": -3.647, "bulk_modulus_gpa": 109.528, "shear_modulus_gpa": 48.896, "failures": [], "structure_from_the_learned_potential": {"cubic_cell_side_angstrom": 10.875, "positions_angstrom": {"Hf": [[6.866, 0.289, 10.329], [5.321, 2.852, 0.982], [5.252, 5.034, 6.44], [6.505, 8.074, 6.017], [10.263, 4.672, 7.611], [2.234, 4.671, 6.148], [3.805, 2.285, 3.999], [8.43, 5.168, 1.343], [5.626, 8.298, 10.632], [6.054, 5.33, 3.145], [7.247, 5.414, 8.852], [0.365, 4.235, 3.335], [4.304, 10.443, 1.974], [1.505, 1.074, 2.423], [9.924, 7.865, 9.397]], "O": [[7.429, 1.942, 3.726], [6.442, 4.481, 1.259], [1.118, 5.861, 7.419], [2.526, 2.277, 9.163], [4.183, 9.988, 10.564], [5.058, 3.451, 3.022], [2.298, 10.228, 1.474], [8.753, 0.862, 0.318], [5.33, 1.128, 9.04], [6.877, 2.473, 10.488], [6.186, 6.266, 4.946], [1.372, 10.471, 9.346], [6.355, 6.568, 10.151], [10.077, 2.569, 3.699], [0.171, 0.07, 6.765], [0.876, 1.768, 0.554], [7.894, 4.502, 3.462], [1.752, 7.163, 2.198], [4.944, 0.438, 3.933], [9.377, 8.374, 2.942], [8.405, 4.682, 10.288], [2.078, 8.6, 5.616], [9.874, 4.527, 5.642], [9.264, 9.766, 9.469], [8.011, 10.605, 3.066], [3.191, 8.625, 8.468], [3.663, 6.179, 5.546], [0.981, 3.201, 6.844], [6.199, 9.462, 9.012], [7.798, 9.612, 6.335], [5.325, 8.724, 1.709], [1.038, 7.836, 9.126], [10.371, 1.284, 9.027], [3.619, 8.982, 3.562], [3.564, 7.311, 10.696], [8.202, 1.354, 6.136], [3.576, 5.095, 7.745], [1.86, 5.492, 10.203], [8.483, 3.579, 7.981], [3.83, 3.46, 5.654], [9.128, 6.293, 8.293], [10.571, 0.226, 2.121], [7.217, 6.708, 2.192], [1.44, 4.413, 1.603], [1.424, 5.524, 4.472], [7.325, 9.33, 0.435], [2.384, 0.551, 4.218], [0.227, 8.93, 0.323], [5.82, 0.77, 1.177], [3.513, 1.613, 1.941], [9.208, 3.215, 1.218], [2.758, 0.033, 7.078], [1.903, 2.879, 3.608], [10.193, 8.69, 7.447], [10.103, 5.646, 2.48], [6.307, 6.564, 7.401], [4.117, 6.112, 2.787], [3.764, 3.964, 0.333], [6.461, 8.995, 4.228], [5.883, 4.054, 8.221], [6.546, 3.553, 5.857], [9.409, 6.89, 0.287], [4.88, 9.063, 6.46], [7.9, 1.006, 8.664], [10.834, 3.764, 9.404], [5.527, 0.727, 6.505]], "Zr": [[10.592, 0.03, 10.768], [7.435, 8.742, 2.431], [2.79, 7.197, 4.06], [10.612, 7.522, 1.815], [1.674, 3.41, 10.519], [9.176, 10.618, 7.502], [2.969, 5.728, 1.144], [8.928, 2.727, 9.99], [6.57, 2.177, 7.599], [4.579, 10.383, 8.178], [6.959, 0.214, 4.793], [8.385, 3.307, 4.996], [1.264, 9.227, 7.375], [3.541, 10.123, 5.195], [2.666, 6.519, 8.753], [1.253, 1.499, 7.904], [8.917, 1.476, 2.383], [2.322, 9.111, 10.526]]}}, "structure_relaxed_by_dft": {"cubic_cell_side_angstrom": 10.878, "positions_angstrom": {"Hf": [[6.875, 0.276, 10.33], [5.329, 2.857, 0.958], [5.252, 5.035, 6.45], [6.497, 8.07, 6.012], [10.282, 4.662, 7.598], [2.247, 4.676, 6.153], [3.799, 2.294, 3.978], [8.434, 5.174, 1.338], [5.617, 8.294, 10.647], [6.054, 5.314, 3.143], [7.273, 5.42, 8.848], [0.35, 4.239, 3.368], [4.295, 10.452, 1.954], [1.48, 1.065, 2.43], [9.923, 7.87, 9.408]], "O": [[7.424, 1.935, 3.736], [6.453, 4.482, 1.247], [1.118, 5.862, 7.414], [2.523, 2.264, 9.176], [4.174, 9.983, 10.606], [5.08, 3.434, 3.003], [2.274, 10.239, 1.476], [8.749, 0.861, 0.312], [5.333, 1.125, 9.054], [6.883, 2.484, 10.457], [6.17, 6.261, 4.942], [1.368, 10.466, 9.346], [6.408, 6.588, 10.158], [10.073, 2.552, 3.686], [0.175, 0.066, 6.762], [0.87, 1.769, 0.559], [7.901, 4.499, 3.469], [1.764, 7.184, 2.195], [4.945, 0.445, 3.93], [9.375, 8.367, 2.964], [8.421, 4.684, 10.286], [2.082, 8.605, 5.612], [9.929, 4.497, 5.606], [9.243, 9.766, 9.483], [8.005, 10.6, 3.071], [3.189, 8.64, 8.474], [3.666, 6.206, 5.58], [1.003, 3.203, 6.852], [6.174, 9.464, 9.037], [7.782, 9.613, 6.353], [5.332, 8.734, 1.726], [1.036, 7.828, 9.13], [10.37, 1.283, 9.016], [3.607, 9.001, 3.546], [3.583, 7.314, 10.693], [8.206, 1.352, 6.145], [3.573, 5.081, 7.749], [1.879, 5.495, 10.204], [8.492, 3.59, 7.968], [3.849, 3.488, 5.619], [9.158, 6.284, 8.301], [10.558, 0.212, 2.097], [7.207, 6.699, 2.194], [1.424, 4.429, 1.606], [1.448, 5.528, 4.472], [7.317, 9.331, 0.443], [2.386, 0.569, 4.218], [0.217, 8.924, 0.314], [5.831, 0.788, 1.171], [3.503, 1.605, 1.938], [9.198, 3.211, 1.216], [2.754, 0.036, 7.075], [1.894, 2.888, 3.589], [10.187, 8.698, 7.46], [10.109, 5.648, 2.485], [6.334, 6.566, 7.4], [4.114, 6.097, 2.799], [3.755, 3.961, 0.348], [6.454, 9.0, 4.235], [5.886, 4.068, 8.233], [6.555, 3.564, 5.871], [9.415, 6.896, 0.297], [4.881, 9.08, 6.46], [7.902, 1.001, 8.67], [10.85, 3.771, 9.395], [5.527, 0.738, 6.511]], "Zr": [[10.593, 0.028, 10.764], [7.432, 8.738, 2.436], [2.798, 7.2, 4.071], [10.617, 7.527, 1.832], [1.679, 3.412, 10.536], [9.177, 10.624, 7.502], [2.956, 5.734, 1.152], [8.937, 2.73, 9.994], [6.574, 2.19, 7.627], [4.575, 10.397, 8.166], [6.951, 0.206, 4.805], [8.387, 3.293, 5.001], [1.262, 9.223, 7.372], [3.542, 10.134, 5.181], [2.665, 6.529, 8.744], [1.26, 1.487, 7.902], [8.903, 1.466, 2.376], [2.314, 9.106, 10.537]]}}, "run_times": ["melt and quench on the learned potential PET-MAD-S 1.6 (with VASP's single points, to correct its pressure), 4 runs (99 atoms): 7,047 to 10,570 s each on 4 vCPUs (AMD EPYC).", "r²SCAN+rVV10 relaxation in VASP, 6 runs (99 to 102 atoms): 249 to 1,304 s each on 16 vCPUs (AMD EPYC, Intel Xeon).", "r²SCAN response to a field in VASP, 4 runs (99 to 102 atoms): 1,124 to 2,703 s each on 16 vCPUs (AMD EPYC, Intel Xeon).", "r²SCAN+rVV10 force constants in VASP, 4 runs (99 to 102 atoms): 477 to 981 s each on 16 vCPUs (AMD EPYC, Intel Xeon).", "r²SCAN+rVV10 elastic constants in VASP, 5 runs (99 to 102 atoms): 745 to 1,423 s each on 16 vCPUs (AMD EPYC, Intel Xeon).", "HSE06 levels in VASP, 4 runs (99 to 102 atoms): 217 to 410 s each on 16 vCPUs (AMD EPYC).", "r²SCAN optical spectrum in VASP, 4 runs (99 to 102 atoms): 616 to 945 s each on 16 vCPUs (AMD EPYC).", "melt and quench on the learned potential PET-MAD-S 1.6, 2 runs (102 atoms): 5,128 to 8,525 s each on 4 vCPUs (AMD EPYC, Intel Xeon).", "r²SCAN+rVV10 elastic constants in VASP, with no result: 856 s on 16 vCPUs (AMD EPYC)."]}